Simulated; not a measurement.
{"formula": "Mg3Ni2Ge2", "space_group": "Pbcm", "property": "orbital make-up of the electronic states", "method": {"name": "r²SCAN, with Löwdin's projections of the states", "program": "our DFT code", "known_error": "In our tests on 61 crystals, our DFT code and VASP agreed within 0.05 eV on a centre and 1 point on a share nine times in ten, but another choice of orbitals often changes a share by 10 to 60% of itself, and typically moves a centre by 0.1 eV, or by 0.3 for an early metal's d and 0.7 for a metal's p."}, "notes": ["Our DFT code projects the states on free atoms' orbitals, made orthogonal by Löwdin's method, and our own script averages over energy, so counts and shares are approximate.", "A shell's centre is the mean energy of the middle 80% of its filled states, over all its element's atoms, and its marks are the means around their 10% and 90% points. Its count includes its share of the bonds, so a formally empty shell has one too.", "Energies are from the Fermi level, and states are counted down to −12 eV, or −17 for Ge 4s and Ge 4p. A shell may have gaps between its marks, so its centre is a mean and needn't be a level. Weight in a distant band can pull a mark far out, and the centre too.", "Densities of states are of both spins, and are converged to about 5%, except beside narrow peaks and in dips. Those at the Fermi level are averaged over about 0.1 eV, so beside a steep edge they take in its tail.", "The rest of the states lies in shells that aren't named, such as most elements' outer s, or in no orbital, as between the atoms. Most metals' empty p shells aren't projected on, so their neighbours' counts and shares take in part of that weight."], "structure": {"cell": {"a": 5.149, "b": 7.197, "c": 12.175}, "sites": [["Mg", "4d", 0.1311, 0.2403, 0.25], ["Mg", "8e", 0.3632, 0.6104, 0.6005], ["Ni", "8e", 0.1341, 0.5337, 0.0883], ["Ge", "4c", 0.1421, 0.25, 0], ["Ge", "4d", 0.3615, 0.5904, 0.25]], "relaxed_in": "r²SCAN", "starting_structure": "a calculated one from the Alexandria database"}, "values": {"filled_shells": {"Ni 3d": {"electrons_per_atom": 9.0, "centre_eV": -2.31, "lower_mark_eV": -3.7, "upper_mark_eV": -1.3}, "Ge 4s": {"electrons_per_atom": 1.6, "centre_eV": -9.39, "lower_mark_eV": -10.8, "upper_mark_eV": -4.5}, "Ge 4p": {"electrons_per_atom": 3.9, "centre_eV": -3.61, "lower_mark_eV": -5.8, "upper_mark_eV": -1.0}}, "states_at_the_fermi_level_per_eV_per_atom": 0.28, "mean_states_per_eV_per_atom_in_ranges_from_the_fermi_level": {"−1.5 to 0 eV": 0.41, "−0.3 to 0 eV": 0.27, "0 to 0.3 eV": 0.36, "0 to 1.5 eV": 0.33}, "shares_at_the_fermi_level_percent": {"Ge 4p": 33, "Ni 3d": 32, "Ge 4s": 4, "the rest": 31}, "states_at_the_fermi_level_per_eV_per_atom_of_its_element": {"Ni 3d": 0.31, "Ge 4s": 0.035, "Ge 4p": 0.32}}, "ground_state": {"method": "r²SCAN", "program": "our DFT code", "energy_above_hull_meV_per_atom": 8, "magnetic_order": "none"}, "notes_on_the_results": {"notes": ["Within 1.5 eV of the Fermi level the density of states, per eV and atom and averaged over about 0.1 eV, is highest (1.02) at the lower end of that range. Within 1.5 eV of the Fermi level it is lowest (0.22) at −0.65 eV."]}, "run_times": {"this_property": ["Our DFT code, r²SCAN single point with density of states (28 atoms, 105 k-points, 702-point k-mesh for the density of states): 2.8 min on 16 vCPUs (Intel Xeon)."]}}